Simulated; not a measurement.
{"material": "amorphous SiO₂/largely crystalline HfO₂ with an oxide layer of 75% Nd and 25% In", "family": "dipole layers between amorphous silica and largely crystalline hafnia", "design": {"dopant": "In", "codopant": "Nd", "share": 75}, "added_cations_1e14_per_cm2": {"In": 1.81, "Nd": 5.44}, "method": "Learned potentials made this structure. NEP89 quenched the two films, and PET-MAD relaxed them, and then, with every mass set to 25 u, melted the middle of the stack at 5000 K, held it at 3200 K for 4.5 ps, cooled it to 1400 K in 9 ps and then to 100 K, and relaxed it. r²SCAN in our DFT code at 500 eV (PAW, Γ point, dipole correction) then relaxed it for up to 12 steps, towards 0.12 eV/Å. Atoms tagged 0 stayed where the potentials put them, and those tagged 2 moved as one body. The undoped stacks' and crystalline oxides' values were calculated beforehand in our DFT code, with the same PAW files. A threshold shift is the vacuum step of a blank, which is the same stack with a layer of HfO₂, less this stack's. The learned potential is poor for open 4f shells, so it melted La in place of Nd, and only the DFT relaxation tells the two apart. There Nd is trivalent, with its 4f electrons held in the core, so their levels are left out of the gap.", "check_against_measurements": "This method missed its check: for six elements, differences between mean shifts were 0.32 V off, where 0.25 was allowed and predicting no change gives 0.44. That supports a large change's direction, and not its size. The other quantities are unchecked. No measured shift was compared for In. No measured shift was compared for Nd.", "limits": "There is no silicon channel, gate metal or fixed charge, and the layer was put at the interface by hand. The potentials have no explicit long-range electrostatics. PET-MAD's energies favour large dipoles more than r²SCAN's do, so it probably exaggerates differences between layers. The slab's free faces can set its gap. The melt's height is fixed by an assumed volume for each oxide, which the added thickness mostly repeats.", "note": "This is one small glass. Its step scatters from glass to glass by 0.6 to 1.2 V, depending on the layer, so only the mean of many is a prediction. A state's shares are as our DFT code divides it among the atoms, and another division would give other shares.", "caution": "Some of these results are doubtful; see the notes after them.", "zero_of_the_shifts": "The blank only adds HfO₂ to HfO₂, which should shift nothing, yet its vacuum step lies 0.26 ± 0.05 V from that of the stack with no layer, for an unknown cause. So the zero of these shifts is unsure by about that much, and those from the blank were mostly more negative than the measured ones.", "threshold_shift_of_all_cells_V": {"mean": -0.506, "standard_error": 0.07, "cells": 128, "mean_from_the_stack_with_no_layer": -0.242}, "r2SCAN": {"vacuum_step_hafnia_less_silica_eV": -1.433, "slab_gap_eV": 3.765, "highest_filled_state_shares": {"O": 0.95, "Si": 0.0, "Hf": 0.04, "Nd": 0.01, "In": 0.0}, "lowest_empty_state_shares": {"O": 0.58, "Si": 0.06, "Hf": 0.02, "Nd": 0.04, "In": 0.29}, "threshold_shift_V": -0.211, "largest_force_left_eV_per_angstrom": 0.112, "dopants": {"In": {"effective_coordination_number": 3.81, "oxygen_bond_angstrom": 2.054, "share_of_its_oxygens_on_Si": 0.71, "share_of_its_oxygens_on_Hf": 0.14}, "Nd": {"effective_coordination_number": 5.72, "oxygen_bond_angstrom": 2.398, "share_of_its_oxygens_on_Si": 0.35, "share_of_its_oxygens_on_Hf": 0.77}}, "Si_O_Si_bridges": 41, "oxygens_on_one_Si": 14, "O_O_bonds": 0}, "structure_from_the_learned_potentials": {"cell_angstrom": [10.5, 10.5, 29.0], "elements": "O Si Si O O Si Si O O Si O O Si O O O O O Si O O O O O O O O O Si O O Si O O O Si Si O O O Si O O O Si O O Si O O Si Si Si O Si O O O O Si O O Si Si Si O Si Si O O O O O O Hf O Hf Hf O O O O Hf Hf O Hf O O O O O O Hf Hf O O Hf Hf O O Hf O O Hf Hf O O O O Hf Hf O O Hf O O Hf O O O O O Hf O O Hf O Hf O Hf O O O O Hf O O O Hf O O O O Hf O O Nd O O O O O Nd Nd O O O Nd O In In Nd O Nd", "tags": "01110100000101101000111101010101000000001111011110100011100101011101100111221122212122111222121122112212222111121121112212121211122222121122112111111111111111111111", "positions_angstrom": [[0.079, 10.281, 7.555], [8.809, 1.88, 14.835], [7.329, 5.601, 10.666], [0.926, 3.615, 9.704], [1.404, 2.57, 7.352], [6.73, 3.166, 9.032], [5.028, 10.358, 6.92], [2.867, 2.865, 5.242], [10.083, 4.404, 7.575], [9.795, 4.608, 5.964], [2.537, 8.238, 8.324], [7.901, 2.408, 9.817], [1.362, 2.436, 5.73], [0.344, 4.751, 14.533], [4.52, 0.27, 10.866], [9.0, 10.304, 5.396], [8.027, 7.019, 10.328], [5.268, 10.115, 8.499], [1.043, 3.939, 8.151], [8.203, 4.44, 5.613], [8.624, 9.143, 8.978], [5.878, 6.102, 11.342], [0.459, 2.656, 12.039], [0.766, 9.049, 9.925], [4.459, 1.349, 6.616], [9.21, 9.066, 11.547], [0.972, 0.906, 5.34], [4.708, 8.115, 9.979], [0.024, 10.211, 5.918], [5.066, 2.335, 12.394], [4.045, 9.175, 6.387], [4.512, 1.923, 10.949], [6.815, 3.069, 7.396], [0.403, 8.743, 5.397], [2.076, 5.134, 7.757], [9.358, 0.05, 8.608], [3.682, 5.298, 7.979], [0.218, 3.483, 5.203], [10.279, 6.094, 5.514], [7.656, 1.917, 5.277], [4.541, 6.639, 10.566], [1.188, 6.808, 12.971], [8.254, 4.754, 11.681], [2.919, 2.311, 10.91], [0.621, 7.326, 6.137], [4.031, 5.508, 9.545], [8.147, 2.204, 13.319], [5.295, 9.63, 10.02], [6.731, 9.394, 10.74], [2.228, 7.192, 5.926], [4.142, 9.255, 16.247], [4.264, 2.882, 6.088], [7.805, 0.562, 6.142], [8.265, 0.832, 7.687], [0.036, 9.918, 11.068], [5.318, 2.585, 9.684], [6.874, 4.775, 9.36], [6.435, 10.212, 6.137], [4.238, 3.925, 7.345], [1.906, 6.268, 11.652], [4.31, 6.599, 7.225], [1.315, 6.62, 10.164], [3.308, 7.849, 6.935], [1.631, 3.27, 11.131], [1.146, 7.793, 9.015], [9.898, 0.645, 10.068], [7.058, 3.302, 5.825], [8.122, 8.626, 10.424], [3.471, 6.829, 11.776], [5.545, 3.432, 5.208], [0.199, 7.421, 7.721], [7.723, 0.866, 15.524], [9.447, 7.391, 20.168], [6.827, 4.183, 19.634], [4.154, 3.763, 22.271], [0.272, 3.766, 23.746], [5.396, 9.178, 19.406], [1.725, 6.107, 14.884], [5.57, 5.518, 21.788], [3.04, 5.513, 21.983], [2.714, 0.262, 23.794], [7.757, 2.091, 18.125], [6.818, 2.012, 23.371], [0.554, 5.095, 19.732], [8.291, 5.513, 21.983], [6.819, 9.011, 23.372], [1.624, 3.446, 19.695], [6.63, 5.042, 14.127], [8.858, 3.354, 15.562], [7.963, 7.261, 23.795], [5.523, 3.766, 23.743], [5.567, 2.016, 21.786], [3.818, 4.033, 16.38], [1.569, 9.01, 23.373], [4.009, 0.092, 20.199], [9.556, 3.641, 20.2], [1.569, 5.512, 23.374], [4.156, 7.263, 22.272], [6.512, 9.863, 17.723], [9.881, 5.162, 18.116], [1.569, 2.012, 23.371], [0.273, 0.266, 23.745], [5.331, 1.793, 18.781], [9.406, 3.763, 22.271], [9.405, 7.264, 22.272], [0.272, 7.267, 23.747], [0.318, 2.017, 21.788], [10.369, 1.425, 14.825], [9.483, 0.293, 20.12], [10.186, 7.069, 17.518], [5.271, 5.476, 19.625], [3.041, 9.012, 21.983], [1.264, 6.849, 18.903], [0.69, 3.23, 15.909], [7.964, 0.261, 23.794], [5.61, 2.945, 15.826], [6.953, 2.047, 19.925], [4.234, 7.36, 20.112], [2.714, 7.26, 23.796], [3.04, 2.014, 21.982], [5.002, 5.121, 17.666], [8.29, 9.013, 21.983], [6.157, 1.226, 16.962], [2.715, 3.762, 23.797], [9.308, 8.851, 17.825], [9.404, 0.264, 22.27], [1.709, 0.781, 19.377], [3.319, 2.088, 19.424], [6.784, 7.708, 19.362], [4.154, 0.263, 22.27], [5.522, 0.267, 23.744], [0.32, 5.517, 21.789], [8.291, 2.014, 21.982], [5.522, 7.266, 23.747], [8.388, 8.986, 19.611], [0.319, 9.016, 21.787], [2.396, 2.592, 15.073], [8.497, 6.54, 16.373], [6.819, 5.512, 23.373], [5.569, 9.016, 21.788], [6.902, 10.489, 20.136], [4.166, 3.895, 20.182], [7.965, 3.762, 23.796], [0.073, 1.94, 19.464], [2.126, 4.671, 11.758], [0.082, 2.37, 17.575], [8.8, 5.829, 13.976], [3.22, 2.606, 17.583], [4.678, 0.284, 15.958], [0.95, 10.344, 12.269], [5.322, 8.213, 15.764], [0.652, 7.409, 15.871], [5.295, 6.902, 13.843], [7.758, 4.432, 17.44], [1.896, 4.818, 16.578], [3.859, 9.067, 17.875], [2.872, 9.086, 15.243], [2.041, 0.528, 14.133], [7.471, 7.68, 13.921], [6.229, 3.086, 13.829], [9.037, 2.716, 11.421], [2.062, 8.981, 19.654], [3.677, 5.508, 14.816], [7.64, 8.788, 15.932]]}, "structure_after_r2SCAN": {"cell_angstrom": [10.5, 10.5, 29.0], "elements": "O Si Si O O Si Si O O Si O O Si O O O O O Si O O O O O O O O O Si O O Si O O O Si Si O O O Si O O O Si O O Si O O Si Si Si O Si O O O O Si O O Si Si Si O Si Si O O O O O O Hf O Hf Hf O O O O Hf Hf O Hf O O O O O O Hf Hf O O Hf Hf O O Hf O O Hf Hf O O O O Hf Hf O O Hf O O Hf O O O O O Hf O O Hf O Hf O Hf O O O O Hf O O O Hf O O O O Hf O O Nd O O O O O Nd Nd O O O Nd O In In Nd O Nd", "tags": "01110100000101101000111101010101000000001111011110100011100101011101100111221122212122111222121122112212222111121121112212121211122222121122112111111111111111111111", "positions_angstrom": [[0.079, 10.281, 7.555], [8.344, 1.663, 14.661], [7.238, 5.625, 10.69], [0.803, 3.647, 9.69], [1.404, 2.57, 7.352], [6.674, 3.174, 9.021], [5.028, 10.358, 6.92], [2.867, 2.865, 5.242], [10.083, 4.404, 7.575], [9.795, 4.608, 5.964], [2.537, 8.238, 8.324], [7.812, 2.4, 9.829], [1.362, 2.436, 5.73], [-0.028, 4.83, 14.313], [4.505, 0.332, 10.845], [9.0, 10.304, 5.396], [7.953, 7.035, 10.352], [5.268, 10.115, 8.499], [1.043, 3.939, 8.151], [8.203, 4.44, 5.613], [8.63, 9.136, 8.976], [5.782, 6.108, 11.358], [0.361, 2.625, 12.006], [0.773, 9.041, 9.929], [4.459, 1.349, 6.616], [9.203, 9.08, 11.538], [0.972, 0.906, 5.34], [4.655, 8.168, 10.044], [0.024, 10.211, 5.918], [4.827, 2.63, 12.174], [4.045, 9.175, 6.387], [4.373, 1.976, 10.8], [6.815, 3.069, 7.396], [0.403, 8.743, 5.397], [2.076, 5.134, 7.757], [9.358, 0.05, 8.608], [3.682, 5.298, 7.979], [0.218, 3.483, 5.203], [10.279, 6.094, 5.514], [7.656, 1.917, 5.277], [4.467, 6.676, 10.565], [1.021, 6.817, 12.862], [8.094, 4.778, 11.768], [2.775, 2.288, 10.685], [0.621, 7.326, 6.137], [4.003, 5.535, 9.54], [7.842, 1.999, 13.095], [5.279, 9.674, 10.032], [6.727, 9.45, 10.714], [2.228, 7.192, 5.926], [3.511, 8.929, 16.004], [4.264, 2.882, 6.088], [7.805, 0.562, 6.142], [8.265, 0.832, 7.687], [0.036, 9.924, 11.056], [5.226, 2.584, 9.541], [6.826, 4.783, 9.378], [6.435, 10.212, 6.137], [4.238, 3.925, 7.345], [1.811, 6.219, 11.619], [4.31, 6.599, 7.225], [1.284, 6.586, 10.116], [3.308, 7.849, 6.935], [1.528, 3.238, 11.09], [1.142, 7.792, 9.012], [9.897, 0.643, 10.056], [7.058, 3.302, 5.825], [8.099, 8.645, 10.426], [3.376, 6.803, 11.768], [5.545, 3.432, 5.208], [0.199, 7.421, 7.721], [7.119, 0.735, 15.25], [8.861, 7.219, 19.781], [6.281, 4.044, 19.248], [3.598, 3.599, 21.918], [-0.284, 3.602, 23.392], [4.81, 9.017, 19.081], [1.318, 6.289, 14.827], [5.013, 5.354, 21.435], [2.484, 5.349, 21.63], [2.158, 0.098, 23.44], [7.069, 1.947, 17.68], [6.262, 1.848, 23.018], [-0.044, 4.899, 19.334], [7.735, 5.349, 21.63], [6.262, 8.848, 23.018], [1.076, 3.269, 19.352], [6.368, 4.946, 14.283], [8.408, 3.188, 15.299], [7.407, 7.097, 23.442], [4.967, 3.602, 23.39], [5.011, 1.852, 21.432], [3.253, 3.897, 16.017], [1.013, 8.846, 23.019], [3.43, -0.086, 19.86], [8.992, 3.447, 19.846], [1.012, 5.348, 23.02], [3.599, 7.099, 21.919], [5.715, 9.777, 17.332], [9.242, 4.962, 17.736], [1.012, 1.848, 23.018], [-0.283, 0.102, 23.391], [4.767, 1.636, 18.535], [8.85, 3.599, 21.918], [8.849, 7.1, 21.918], [-0.284, 7.103, 23.394], [-0.238, 1.853, 21.434], [9.88, 1.167, 14.713], [8.87, 0.198, 19.786], [9.406, 6.95, 17.34], [4.71, 5.287, 19.275], [2.485, 8.848, 21.63], [0.628, 6.707, 18.557], [0.153, 3.272, 15.635], [7.408, 0.098, 23.44], [5.058, 2.805, 15.482], [6.462, 1.914, 19.542], [3.647, 7.195, 19.786], [2.157, 7.096, 23.442], [2.484, 1.851, 21.629], [4.529, 4.948, 17.31], [7.734, 8.85, 21.63], [5.365, 1.122, 16.665], [2.158, 3.598, 23.443], [8.644, 8.824, 17.534], [8.848, 0.1, 21.917], [1.149, 0.548, 19.004], [2.75, 1.905, 19.098], [6.23, 7.62, 19.014], [3.598, 0.1, 21.917], [4.966, 0.103, 23.391], [-0.236, 5.353, 21.435], [7.735, 1.85, 21.628], [4.966, 7.102, 23.393], [7.808, 8.876, 19.344], [-0.237, 8.852, 21.434], [1.859, 2.571, 14.843], [7.701, 6.485, 16.266], [6.263, 5.348, 23.019], [5.013, 8.852, 21.435], [6.325, 10.337, 19.76], [3.601, 3.737, 19.829], [7.408, 3.598, 23.442], [-0.448, 1.759, 19.11], [2.05, 4.629, 11.727], [-0.389, 2.238, 17.255], [8.462, 5.946, 13.998], [2.803, 2.387, 17.248], [3.739, 0.03, 15.622], [0.964, 10.337, 12.25], [4.803, 8.074, 15.492], [-0.325, 7.231, 15.556], [4.977, 6.65, 13.735], [7.011, 4.306, 16.96], [1.411, 4.755, 16.415], [3.225, 8.79, 17.62], [2.202, 8.417, 15.151], [1.524, 0.347, 14.34], [7.058, 7.697, 13.716], [6.059, 3.051, 13.644], [8.942, 2.746, 11.424], [1.539, 8.758, 19.37], [3.194, 5.459, 14.634], [7.057, 8.769, 15.71]]}, "notes_on_the_results": {"known_limit": "Where our DFT code holds a lanthanide's 4f shell in the core, it uses pslibrary's PAW files with an added f projector. That projector was set by agreement with VASP, so a repeat in VASP isn't wholly independent. "}, "run_times": ["melt and quench of 2 cells with the learned potential PET-MAD, 64 runs (164 atoms): 2,383 to 6,488 s each on 4 vCPUs (AMD EPYC, Intel Xeon).", "r²SCAN relaxation in our DFT code, 128 runs (164 atoms): 178 to 1,226 s each on 16 vCPUs (AMD EPYC, Intel Xeon).", "HSE06 single point in our DFT code, 4 runs (164 atoms): 500 to 1,017 s each on 16 vCPUs (AMD EPYC, Intel Xeon)."]}